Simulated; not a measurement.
{"formula": "AgMgZnF6", "space_group": "C2/c", "property": "phonon spectrum", "method": {"name": "harmonic phonons by finite displacements in r²SCAN", "program": "The DFT code for the forces and phonopy 4.13 for the interpolation, with our own scripts for the force constants and sums", "known_error": "In our tests of r²SCAN on magnetic insulators, mostly with a U, the highest optical frequency at Γ, without any longitudinal shift, was typically 1% from the measured one and at worst 35% (17 crystals), and the entropy, which lacks the spins' part, up to 22% too low (4)."}, "notes": ["The force constants are from frozen waves at 6 distinct wavevectors, on a superlattice that is at least 10 Å across.", "The LO–TO splitting is from Born charges and ε∞ found by perturbation theory with PBEsol+U, on the crystal as relaxed in PBEsol+U, with a U of 5 eV on Ag, so the longitudinal modes and the highest frequency are less sure than the rest.", "The optical frequencies at Γ are without the shift of the longitudinal modes.", "The sums over the modes are given whether or not the crystal survives to each temperature, and leave out anharmonicity, thermal expansion and the spins' part.", "An instability between the calculated wavevectors could be missed, as could a weak one to a uniform strain.", "The Debye temperature is that of a Debye spectrum with the same mean frequency, and can lie far from the usual one, which rests on the sound waves.", "The dispersion's lines are in the reciprocal axes of the conventional cell, and run from Γ up to the wave that doubles the primitive cell. A point with * is interpolated, which is least sure for the lowest branches, and can make a real mode imaginary. At ζ = 0 the longitudinal modes have their shift for that direction.", "Wavevectors q are in the reciprocal axes of the conventional cell. After ≡ comes the shortest equivalent one.", "The remaining notes are on the crystal's structure and ground state.", "r²SCAN can choose the wrong magnetic order, or give one to a crystal that really has none."], "caution": "The crystal's structure or ground state is in some doubt; see the notes after the results.", "values": {"has_imaginary_modes": false, "highest_frequency_cm-1": 532, "optical_frequencies_at_gamma_cm-1": [81, 90, 95, 103, 104, 123, 125, 132, 135, 136, 145, 145, 157, 174, 184, 198, 202, 203, 213, 220, 231, 238, 251, 254, 264, 266, 271, 276, 281, 291, 303, 306, 314, 333, 340, 350, 351, 356, 405, 406, 409, 413, 436, 444, 450, 458, 467, 468, 469, 482, 499], "highest_longitudinal_frequency_at_gamma_cm-1": 532, "frequencies_at_zone_boundary_cm-1": {"q = (0, 0, 1/2)": [41, 41, 49, 49, 73, 73, 120, 120, 133, 133, 134, 134, 139, 139, 150, 150, 178, 178, 199, 199, 209, 209, 225, 225, 251, 251, 264, 264, 267, 267, 278, 278, 297, 297, 309, 309, 327, 327, 349, 349, 397, 397, 408, 408, 439, 439, 453, 453, 466, 466, 476, 476, 502, 502], "q = (1, 0, 0) ≡ (0, 1, 0)": [57, 61, 81, 91, 95, 99, 106, 106, 111, 114, 122, 140, 144, 148, 157, 166, 171, 176, 184, 185, 210, 210, 225, 225, 231, 238, 256, 263, 276, 278, 279, 286, 295, 311, 320, 325, 340, 346, 348, 362, 362, 374, 417, 417, 431, 445, 449, 452, 457, 465, 472, 475, 491, 507], "q = (1/2, 1/2, 0)": [64, 66, 77, 88, 94, 100, 101, 106, 116, 119, 129, 137, 147, 148, 157, 160, 162, 173, 175, 192, 194, 203, 221, 224, 228, 238, 255, 265, 269, 274, 286, 291, 308, 315, 317, 325, 328, 333, 346, 351, 393, 393, 412, 415, 419, 447, 449, 458, 460, 463, 472, 482, 488, 513], "q = (1/2, 1/2, 1/2)": [69, 77, 80, 83, 89, 93, 94, 104, 120, 124, 134, 135, 137, 150, 153, 156, 171, 171, 186, 192, 194, 202, 223, 223, 229, 239, 255, 258, 276, 281, 288, 289, 297, 304, 322, 326, 330, 336, 348, 353, 386, 393, 412, 414, 429, 438, 452, 461, 465, 465, 474, 475, 497, 501], "q = (1, 0, 1/2) ≡ (0, 1, 1/2)": [69, 69, 84, 84, 91, 91, 100, 100, 116, 116, 135, 135, 145, 145, 162, 162, 163, 163, 190, 190, 212, 212, 225, 225, 243, 243, 259, 259, 274, 274, 284, 284, 293, 293, 315, 315, 349, 349, 363, 363, 368, 368, 412, 412, 444, 444, 449, 449, 455, 455, 476, 476, 500, 500]}, "dispersion_cm-1": {"(ζ, 0, 0)": {"ζ = 0": [0, 0, 0, 81, 90, 96, 103, 104, 125, 126, 134, 136, 137, 145, 145, 157, 174, 184, 198, 202, 213, 213, 220, 231, 238, 251, 255, 264, 266, 271, 276, 281, 291, 303, 307, 314, 333, 340, 350, 351, 380, 405, 409, 413, 415, 436, 450, 458, 467, 467, 468, 482, 499, 532], "ζ = 1/2*": [70, 73, 79, 89, 89, 98, 100, 105, 113, 113, 127, 138, 140, 144, 160, 166, 167, 172, 179, 184, 195, 201, 228, 229, 238, 239, 243, 257, 275, 280, 282, 295, 296, 312, 317, 318, 327, 345, 349, 350, 396, 399, 405, 411, 421, 447, 454, 455, 461, 464, 475, 480, 487, 513], "ζ = 1": [57, 61, 81, 91, 95, 99, 106, 106, 111, 114, 122, 140, 144, 148, 157, 166, 171, 176, 184, 185, 210, 210, 225, 225, 231, 238, 256, 263, 276, 278, 279, 286, 295, 311, 320, 325, 340, 346, 348, 362, 362, 374, 417, 417, 431, 445, 449, 452, 457, 465, 472, 475, 491, 507]}, "(0, ζ, 0)": {"ζ = 0": [0, 0, 0, 81, 90, 95, 103, 105, 123, 127, 132, 135, 136, 145, 145, 157, 174, 187, 198, 203, 213, 219, 227, 231, 238, 251, 254, 266, 271, 274, 276, 286, 291, 303, 306, 314, 333, 340, 350, 351, 356, 405, 406, 412, 436, 444, 450, 451, 458, 467, 469, 476, 499, 516], "ζ = 1/2*": [39, 49, 69, 82, 87, 91, 104, 113, 113, 122, 130, 134, 141, 146, 154, 157, 159, 179, 199, 201, 215, 218, 225, 232, 237, 245, 253, 258, 266, 275, 284, 288, 294, 304, 312, 327, 330, 342, 352, 353, 356, 394, 409, 424, 431, 447, 450, 450, 456, 464, 468, 480, 489, 513], "ζ = 1": [57, 61, 81, 91, 95, 99, 106, 106, 111, 114, 122, 140, 144, 148, 157, 166, 171, 176, 184, 185, 210, 210, 225, 225, 231, 238, 256, 263, 276, 278, 279, 286, 295, 311, 320, 325, 340, 346, 348, 362, 362, 374, 417, 417, 431, 445, 449, 452, 457, 465, 472, 475, 491, 507]}, "(0, 0, ζ)": {"ζ = 0": [0, 0, 0, 81, 90, 98, 103, 104, 125, 128, 132, 136, 145, 145, 146, 157, 176, 184, 198, 202, 203, 213, 220, 231, 238, 251, 254, 264, 266, 271, 278, 281, 291, 303, 314, 314, 333, 340, 350, 353, 359, 405, 409, 413, 436, 440, 450, 458, 467, 468, 468, 482, 499, 505], "ζ = 1/4*": [22, 23, 36, 67, 73, 95, 113, 115, 124, 130, 132, 135, 142, 147, 149, 153, 177, 181, 198, 202, 205, 212, 221, 229, 243, 254, 254, 265, 267, 270, 278, 279, 292, 305, 310, 313, 331, 331, 343, 353, 379, 406, 407, 411, 437, 440, 451, 457, 465, 468, 471, 480, 500, 504], "ζ = 1/2": [41, 41, 49, 49, 73, 73, 120, 120, 133, 133, 134, 134, 139, 139, 150, 150, 178, 178, 199, 199, 209, 209, 225, 225, 251, 251, 264, 264, 267, 267, 278, 278, 297, 297, 309, 309, 327, 327, 349, 349, 397, 397, 408, 408, 439, 439, 453, 453, 466, 466, 476, 476, 502, 502]}}, "density_of_states": {"bin_width_cm-1": 40, "percent_of_modes": [0, 5, 12, 11, 8, 9, 8, 11, 8, 4, 6, 12, 4, 0]}, "mean_frequency_cm-1": 265, "mean_frequency_by_element_cm-1": {"Ag": 145, "Mg": 344, "Zn": 189, "F": 285}, "debye_temperature_of_the_mean_frequency_K": 509, "widest_gap_cm-1": 0, "zero_point_energy_meV_per_atom": 49.4, "vibrational_free_energy_meV_per_atom": {"50 K": 49, "100 K": 47, "200 K": 35, "298 K": 13, "600 K": -91, "1000 K": -287}, "vibrational_entropy_J_per_K_mol_atoms": {"50 K": 1.9, "100 K": 6.7, "200 K": 16.7, "298 K": 24.6, "600 K": 40.6, "1000 K": 53.0}, "isochoric_heat_capacity_J_per_K_mol_atoms": {"50 K": 4.1, "100 K": 10.4, "200 K": 18.2, "298 K": 21.3, "600 K": 23.9, "1000 K": 24.6}, "isochoric_specific_heat_at_298_K_J_per_g_K": 0.616, "mean_on_site_force_constant_N_per_m": {"Ag": 189, "Mg": 195, "Zn": 191, "F": 108}, "rms_displacement_along_one_axis_at_298_K_Å": {"Ag": 0.088, "Mg": 0.095, "Zn": 0.097, "F": 0.114}, "rms_displacement_along_one_axis_at_0_K_Å": {"Ag": 0.038, "Mg": 0.052, "Zn": 0.044, "F": 0.064}, "rms_displacement_by_axis_at_298_K_Å": {"Ag": {"a": 0.087, "b": 0.093, "c": 0.084}, "Mg": {"a": 0.088, "b": 0.09, "c": 0.106}, "Zn": {"a": 0.089, "b": 0.089, "c": 0.112}, "F": {"a": 0.11, "b": 0.112, "c": 0.121}}}, "structure": {"cell": {"a": 5.16, "b": 9.247, "c": 9.407, "beta": 91.7}, "sites": [["Ag", "4a", 0, 0, 0], ["Mg", "4e", 0, 0.3504, 0.25], ["Zn", "4e", 0, 0.6827, 0.25], ["F", "8f", 0.1575, 0.4879, 0.8629], ["F", "8f", 0.1826, 0.1537, 0.869], ["F", "8f", 0.1876, 0.2019, 0.3577]], "relaxed_in": "r²SCAN", "starting_structure": "a calculated one from the Alexandria database"}, "ground_state": {"method": "r²SCAN", "program": "dft", "energy_above_hull_meV_per_atom": 47, "magnetic_order": "antiferromagnetic"}, "notes_on_the_results": {"notes": ["The zone's boundary is listed only where a wave doubles the cell. The softest mode there has 41% of its kinetic energy on F, 27% on Ag and 25% on Zn.", "The spectrum has no gap wider than 6 cm⁻¹.", "The forces are those of its calculated antiferromagnetic order at 0 K.", "The remaining notes are on the crystal's structure and ground state.", "The crystal's relaxation began in space group P-31c with 18 atoms in the primitive cell, and didn't keep that symmetry.", "Against the structure on which the magnetic orders were first compared, the lowest one's relaxation strains the crystal by up to 2.2% and shifts atoms by up to 0.24 Å.", "Without a U, the gap in r²SCAN of a compound with moments on an open d shell can be several times too narrow."]}, "run_times": {"this_property": ["r²SCAN single point, 134 runs (spin-polarised): from 32 s (36 atoms, 128 k-points) to 3.4 min (72 atoms, 4×4×4 k-mesh) on 16 vCPUs (AMD EPYC), summing to 3.8 h.", "PBEsol+U single point, 2 runs (36 atoms, 24 k-points, spin-polarised): 21 s each on 4 vCPUs (AMD EPYC).", "PBEsol+U single point (36 atoms, 90 k-points, spin-polarised): 19 s on 16 vCPUs (AMD EPYC).", "PBEsol+U search for the lowest filling of the orbitals (36 atoms, 6 k-points, spin-polarised, light settings): 20 s on 4 vCPUs (AMD EPYC).", "PBEsol+U relaxation (36 atoms, 24 k-points, spin-polarised, 7 steps): 21 s on 16 vCPUs (AMD EPYC).", "PBEsol+U single point with band energies, 2 runs (36 atoms, 90 k-points, spin-polarised): 23 s (bands at 10 k-points) and 29 s (bands at 47 k-points) on 16 vCPUs (AMD EPYC).", "PBEsol+U DFPT permittivity and Born charges with their ground state (36 atoms, 54 k-points, further k-points of its own for the field's response, spin-polarised): 2.3 min on 16 vCPUs (AMD EPYC).", "phonopy, phonon spectrum and thermal properties from given force constants (18 atoms): 8 s on 4 vCPUs (AMD EPYC).", "phonopy, phonon density of states from given force constants (18 atoms): 4 s on 4 vCPUs (AMD EPYC).", "phonopy, phonon dispersion from given force constants (18 atoms): 2 s on 4 vCPUs (AMD EPYC).", "Together these used 61 vCPU-hours."]}}